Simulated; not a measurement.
{"formula": "C12H20Ca2CuN6O22", "space_group": "P-1", "property": "refractive index and optical absorption", "method": {"name": "r²SCAN+rVV10 by independent particles, moved to HSE06's gap, without excitons, local fields, phonons or spin–orbit coupling", "program": "dft", "known_error": "We have no test on magnets, and in our tests on 54 other crystals with direct gaps over 1.2 eV, it missed the refractive index measured below the gap by 3% on average."}, "notes": ["The onsets share the error of HSE06's gap. In our tests on nine magnetic oxides of copper, HSE06's gap was always wider than the measured one, by 1.4 eV on average.", "Coordinates of k are in the reciprocal axes of the conventional cell.", "The remaining notes are on the crystal's structure and ground state.", "r²SCAN binds monovalent Cu in oxides too weakly against divalent Cu and the metal, by about 0.1 eV for each Cu atom in our test against measurement. So it makes Cu₂O unstable against CuO and Cu, though the real one is stable.", "Without a U, the gap in r²SCAN+rVV10 of a compound with moments on an open d shell can be several times too narrow.", "r²SCAN+rVV10 can choose the wrong magnetic order, or give one to a crystal that really has none."], "caution": "Some of these results are doubtful; see the notes after them.", "values": {"refractive_index_at_long_wavelengths": 1.66, "electronic_permittivity": 2.76, "refractive_index_at_589_nm": 1.69, "refractive_index_at_589_nm_by_polarisation": {"at 37° from a": 1.52, "at 39° from b": 1.74, "at 24° from c": 1.79}, "birefringence_at_long_wavelengths": 0.254, "birefringence_at_589_nm": 0.276, "abbe_number": 35, "onset_of_direct_absorption_at_1_per_μm_eV": 4.5, "onset_above_band_gap_eV": 0.56, "onset_of_direct_absorption_at_10_per_μm_eV": 4.85, "direct_absorption_at_589_nm_per_μm": 0, "efficiency_of_an_ideal_solar_cell_0.5_μm_thick_by_direct_absorption_percent": 0.0}, "structure": {"cell": {"a": 7.348, "b": 8.453, "c": 9.927, "alpha": 94.49, "beta": 104.45, "gamma": 96.96}, "sites": [["Ca", "2i", 0.2999, 0.3245, 0.4998], ["Cu", "1a", 0, 0, 0], ["C", "2i", 0.1082, 0.8538, 0.2403], ["C", "2i", 0.1646, 0.7558, 0.1298], ["C", "2i", 0.206, 0.744, 0.9076], ["C", "2i", 0.2328, 0.611, 0.1481], ["C", "2i", 0.2496, 0.5275, 0.2789], ["C", "2i", 0.2771, 0.5992, 0.9278], ["O", "2i", 0.0005, 0.165, 0.4252], ["O", "2i", 0.0227, 0.972, 0.1978], ["O", "2i", 0.1123, 0.4278, 0.2841], ["O", "2i", 0.1489, 0.819, 0.3611], ["O", "2i", 0.2106, 0.5533, 0.6006], ["O", "2i", 0.3015, 0.1982, 0.0686], ["O", "2i", 0.2946, 0.2618, 0.7458], ["O", "2i", 0.3955, 0.0874, 0.6222], ["O", "2i", 0.4068, 0.5513, 0.369], ["O", "2i", 0.4263, 0.0673, 0.8439], ["O", "2i", 0.4655, 0.2006, 0.3489], ["N", "2i", 0.1461, 0.8178, 0.0074], ["N", "2i", 0.2848, 0.5313, 0.0447], ["N", "2i", 0.3717, 0.1386, 0.7395], ["H", "2i", -0.0098, 0.0767, 0.353], ["H", "2i", 0.0688, 0.8663, 0.5064], ["H", "2i", 0.0958, 0.5799, 0.6223], ["H", "2i", 0.1935, 0.797, 0.8107], ["H", "2i", 0.2948, 0.653, 0.6052], ["H", "2i", 0.2958, 0.3113, 0.0529], ["H", "2i", 0.3215, 0.5356, 0.8453], ["H", "2i", 0.3559, 0.1548, -0.0043], ["H", "2i", 0.4134, 0.1937, 0.2466], ["H", "2i", 0.5088, 0.0969, 0.3656]], "relaxed_in": "r²SCAN+rVV10", "starting_structure": "a measured one from the Crystallography Open Database"}, "ground_state": {"method": "r²SCAN+rVV10", "program": "dft", "energy_above_hull_meV_per_atom": 253, "magnetic_order": "ferromagnetic", "kind_of_order_is_decided_in_this_method": false}, "notes_on_the_results": {"notes": ["Every transition is moved up by 2.03 eV, which makes the least direct gap 3.97 eV, as in HSE06. The band gap in HSE06 is 3.94 eV, and without phonons nothing is absorbed between the two.", "The transition across r²SCAN+rVV10's least direct gap, at the zone-boundary point k = (0, 0.5, −0.5), is forbidden or nearly so: its Kane energy 2|p|²/m is under 0.01 eV. The first transition at that point whose mean Kane energy is 1 eV or more lies 2.10 eV higher.", "Direct absorption that is under 1 per μm, but can still matter in a thick piece, begins at the least direct gap of 3.97 eV.", "Some polarisation reaches 1 per μm at 4.41 eV, and each has done so by 4.63 eV. But they don't all reach it at once until 5.05 eV.", "Up to 11 eV, the mean ε₂, smoothed by 0.1 eV, has 5 peaks, of which the lowest in energy and the most prominent are 0.97 at 5.2 eV, 2.3 at 6.1 eV, 2.5 at 7.7 eV and 1.9 at 8.8 eV.", "The shift exceeds the gap that it corrects, so the strength of the absorption near the edge is uncertain. Where that absorption is strong, the index is uncertain too, even at long wavelengths. In a magnet one shift for all transitions is crude, and those within an ion's own shell, which colour many such crystals, are missing. Local fields would lower the index and the absorption most for light polarised perpendicular to its chains.", "The remaining notes are on the crystal's structure and ground state.", "Its volume ends 7% smaller than in the measured structure from which it began. The calculation leaves out thermal and zero-point expansion.", "The magnetic order is undecided, since the lowest states are too close to rank with confidence. The spins lie 7.3 Å or more apart and hardly couple, so they would be paramagnetic at all but the lowest temperatures."]}, "run_times": {"this_property": ["HSE06 single point with band energies (63 atoms, 18 k-points, bands at 7 k-points, spin-polarised): 82 s on 32 vCPUs (AMD EPYC).", "r²SCAN+rVV10 single point with independent-particle optics (63 atoms, 72 k-points, 36-point k-mesh for the optics, 292 bands, k·p interpolation between the k-points, spin-polarised): 2.6 min on 16 vCPUs (AMD EPYC).", "r²SCAN+rVV10 single point with independent-particle optics (63 atoms, 72 k-points, 1 k-point for the optics, 91 empty bands, spin-polarised): 2.5 min on 16 vCPUs (AMD EPYC).", "Together these used 2.1 vCPU-hours."]}}